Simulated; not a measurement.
{"what": "The passage of one Al atom through monolayer 1T-PtSe₂ with two Se vacancies, one in each face and as close as they can be.", "series": ["Metals through monolayer 1T-PtSe₂ with two Se vacancies, one in each face and as close as they can be (the metal changes)", "Al through openings in monolayer 1T-PtSe₂ (the opening changes)", "Al through sheets with two chalcogen vacancies, one in each face and as close as they can be (the sheet changes)"], "method": "Plane-wave PAW DFT in our DFT code, with a smooth cutoff about 570 eV, Gaussian smearing of 0.01 eV, a dipole correction and a search for lower electronic states at each minimum and top. Structures, and every value that names no other method, are from r²SCAN+rVV10 on Γ alone, at its own lattice constant. The values of HSE06+rVV10, rev-vdW-DF2, RPBE are single points at those structures, and not their own minima or saddles. HSE06's rVV10 has our DFT code's own fitted damping. RPBE has no dispersion. Each value under energies includes the change that r²SCAN+rVV10 gave on a Γ-centred 3×3 k-mesh. The periodic cell is neutral, with one guest, and the sheet free-standing, with no substrate, metal film or field. Energies are static, with no zero-point or thermal terms, and with collinear spin and no spin–orbit coupling.", "search": "The learned potential PET-MAD-S 1.6 proposed the structures: it dropped the atom on up to ten spots of each face (or of one, where they're alike) and put it at 16 random places in the sheet, all within 3.4 Å of the defect's middle, and relaxed 15 ways through, of which 3 had their minima relaxed in DFT. The minima and tops given here were then relaxed in r²SCAN+rVV10, with every atom free and the cell fixed, the tops by a climbing elastic band. The atom was also dropped into the widest channel in r²SCAN+rVV10 itself. The path is the lowest over all those hops, which may be joined through copies by symmetry. Hops that looked far lower than the highest weren't climbed. No path was tried on which the atom stays behind in place of one of the sheet's, so a lower route may exist.", "lab_check": "The barriers are unchecked, as we found no measured one for a metal's passage through a known opening. Against related measurements, mostly on supported sheets or bulk crystals, r²SCAN+rVV10 missed two of our marks. Taking a top under the free atom's energy plus 0.3 eV as passable, it gave 4 of 5 reported outcomes (3 of them inferred with DFT's help), but not the only one that was blocked, Au at bilayer silica. For K on graphene it gave a binding 46% (0.46 eV) stronger, and a height just over 7% lower, than those on graphite, against marks of 25% and 7%. It met our marks on 6 bond lengths in graphene's holes (1.2% off on average; 4 are EXAFS fits of N-doped carbon powders) and on adatoms' sites and magnetism (5 of 6 right, but not Co's site).", "known_errors": "The search can miss a lower path or minimum. A second one, with other random starts and twice the effort, moved 5 of 58 random cases' barriers by over 0.1 eV: one down by 0.4 eV (53%), and four up by 8 to 14%. Another learned potential led DFT to a barrier over 0.1 eV lower in 2 of 27 (by 4 to 5%), and to such a deeper minimum in 1 of 28 (by 7% of its binding). Cells about twice as large moved 10 barriers by 0.05 eV on average (1.5% of their mean, but 45% of the smallest), and their binding energies by up to 7%, though the cases that depend most on the k-mesh weren't among them. In 4 cases VASP, on the same structures, differed by up to 0.02 eV in the barrier (at most 8%) and up to 0.13 eV in the binding energy (29% of that one).", "definitions": "A minimum counts if the guest has pulled none of the sheet's atoms from its place and lies within 4.2 Å of the defect's axis, or else only where no other was found. A landing is the lowest such one that an atom dropped from that side relaxed into, which can lie within the sheet, or at which the proposed paths stopped at over 1.8 Å from the middle on that side, if the way from there has the same top. A barrier is the path's top over that landing, so it leaves out the energy to get away again afterwards. The binding energy is the free atom's and the empty sheet's, less that of the deepest minimum that counts, which needn't lie on the path. A height is over the sheet's middle plane, as that lies about the atom. The solid metal is fcc Al.", "empty_sheet": {"cell": "Pt16Se30", "unstrained_lattice_constant_A": 3.684, "faces_are_alike": true, "widest_straight_channel_radius_to_the_nuclei_A": 2.01, "cell_moment_muB": {"r²SCAN+rVV10": 0.0, "HSE06+rVV10": 0.0, "rev-vdW-DF2": 0.0, "RPBE": 0.0}, "highest_filled_and_lowest_empty_level_from_the_upper_vacuum_eV": {"r²SCAN+rVV10": [-5.62, -4.86], "HSE06+rVV10": [-5.77, -4.76]}, "about": "This is the lowest form that was found from starts near the plain cut. One whose atoms have hopped to other sites could be lower.", "largest_move_as_the_opening_relaxed_A": 0.13}, "free_atom_moment_muB": {"r²SCAN+rVV10": 1.0, "HSE06+rVV10": 1.0, "rev-vdW-DF2": 1.0, "RPBE": 1.0}, "energies": {"barrier_from_above_eV": {"r²SCAN+rVV10": 0.88, "HSE06+rVV10": 0.9, "rev-vdW-DF2": 0.77, "RPBE": 0.73}, "binding_energy_eV": {"r²SCAN+rVV10": 5.19, "HSE06+rVV10": 5.26, "rev-vdW-DF2": 4.6, "RPBE": 4.0}, "top_over_the_free_atom_eV": {"r²SCAN+rVV10": -4.31, "HSE06+rVV10": -4.36, "rev-vdW-DF2": -3.83, "RPBE": -3.27}, "deepest_minimum_over_the_solid_metal_eV": {"r²SCAN+rVV10": -1.45}, "top_over_the_solid_metal_eV": {"r²SCAN+rVV10": -0.58}}, "agreement": {"barrier_from_above": "The 4 functionals span 0.17 eV (19% of r²SCAN+rVV10's value), and agree on the sign.", "binding_energy": "The 4 functionals span 1.26 eV (24% of r²SCAN+rVV10's value), and agree on the sign.", "top_over_the_free_atom": "The 4 functionals span 1.09 eV (25% of r²SCAN+rVV10's value), and agree on the sign."}, "rates": {"about": "log₁₀ of the passages a second of an atom at the upper landing, by Arrhenius's law with an assumed, and not calculated, attempt frequency of 10¹³ per second. It leaves out getting away on the far side, and the atom's leaving by easier ways.", "at_100_C": {"r²SCAN+rVV10": 1.1, "HSE06+rVV10": 0.8, "rev-vdW-DF2": 2.6, "RPBE": 3.1, "spread_in_decades": 2.3}, "at_400_C": {"r²SCAN+rVV10": 6.4, "HSE06+rVV10": 6.3, "rev-vdW-DF2": 7.2, "RPBE": 7.5, "spread_in_decades": 1.3}}, "landing_from_above": {"height_A": 0.7, "nearest_neighbours_A": {"Pt": [2.32, 2.32, 2.38]}, "guest_hirshfeld_moment_muB": 0.04, "guest_bader_charge_e": 2.02, "largest_move_of_a_sheet_atom_A": 0.3, "cell_moment_muB": {"r²SCAN+rVV10": 1.0, "HSE06+rVV10": 1.0, "rev-vdW-DF2": 1.0, "RPBE": 1.0}, "highest_filled_and_lowest_empty_level_from_the_upper_vacuum_eV": {"r²SCAN+rVV10": [-5.31, -5.07], "HSE06+rVV10": [-5.57, -5.04]}}, "top_of_the_path": {"height_A": -0.0, "nearest_neighbours_A": {"Pt": [2.27, 2.27]}, "guest_hirshfeld_moment_muB": 0.01, "guest_bader_charge_e": 1.95, "largest_move_of_a_sheet_atom_A": 0.57, "cell_moment_muB": {"r²SCAN+rVV10": 1.0, "HSE06+rVV10": 1.0, "rev-vdW-DF2": 1.0, "RPBE": 1.0}, "highest_filled_and_lowest_empty_level_from_the_upper_vacuum_eV": {"r²SCAN+rVV10": [-5.15, -4.8], "HSE06+rVV10": [-5.38, -4.73]}, "energy_of_bending_the_sheet_alone_eV": 1.47}, "path": {"about": "From above to below, in r²SCAN+rVV10, without the finer mesh. Energies count from the landing from above, and the images' include the smearing's entropy.", "steps": [{"minimum_eV": 0.0, "height_A": 0.7, "nearest_neighbours_A": {"Pt": [2.32, 2.32, 2.38]}}, {"hop": "climbed", "top_eV": 0.8, "images_height_A": [0.7, 0.28, -0.0, -0.12, -0.44, -0.71], "images_eV": [0.0, 0.24, 0.8, 0.45, 0.1, 0.0], "images_cell_moment_muB": [1.0, 1.0, 1.0, 1.0, 1.0, 1.0]}, {"minimum_eV": 0.0, "height_A": -0.7, "nearest_neighbours_A": {"Pt": [2.32, 2.32, 2.38]}}], "crosses_this_far_from_the_axis_A": 0.0}, "structures": {"about": "Cartesian positions in Å, from r²SCAN+rVV10, of the guest and of 24 of the sheet's atoms about its way.", "cell": [[14.737, 0.0, 0.0], [-7.368, 12.763, 0.0], [0.0, 0.0, 17.0]], "empty": ["Pt -0.85 1.48 0.00", "Pt -2.74 4.75 0.00", "Se -0.89 3.64 1.27", "Se -2.71 2.59 -1.27", "Pt 2.74 -4.75 0.00", "Pt 0.85 -1.48 0.00", "Se 2.71 -2.59 1.27", "Se 0.89 -3.64 -1.27", "Pt 2.72 1.57 -0.09", "Se 4.52 0.53 1.29", "Se 2.66 -0.51 -1.37", "Pt 0.90 4.73 -0.05", "Se 2.72 3.66 1.29", "Se 0.89 2.56 -1.37", "Pt 4.55 -1.58 -0.05", "Se 4.64 2.68 -1.32", "Se -4.64 -2.68 1.32", "Pt -4.55 1.58 0.05", "Se -2.66 0.51 1.37", "Se -4.52 -0.53 -1.29", "Pt -0.90 -4.73 0.05", "Pt -2.72 -1.57 0.09", "Se -0.89 -2.56 1.37", "Se -2.72 -3.66 -1.29"], "landing_from_above": ["Al 0.83 0.48 0.75", "Pt -1.05 1.67 0.10", "Pt -2.76 4.77 -0.02", "Se -0.92 3.81 1.38", "Se -2.92 2.71 -1.45", "Pt 2.75 -4.78 -0.02", "Pt 0.92 -1.74 0.10", "Se 2.84 -2.71 1.38", "Se 0.88 -3.88 -1.45", "Pt 2.80 1.62 0.03", "Se 4.61 0.54 1.33", "Se 2.69 -0.55 -1.26", "Pt 0.92 4.78 0.01", "Se 2.77 3.72 1.33", "Se 0.86 2.60 -1.26", "Pt 4.60 -1.60 0.01", "Se 4.76 2.75 -1.45", "Se -4.62 -2.67 1.32", "Pt -4.62 1.59 0.00", "Se -2.79 0.55 1.37", "Se -4.53 -0.53 -1.31", "Pt -0.93 -4.80 0.00", "Pt -2.71 -1.57 0.08", "Se -0.92 -2.69 1.37", "Se -2.72 -3.65 -1.31"], "top_of_the_path": ["Al -0.01 0.01 0.00", "Pt -1.14 1.97 0.00", "Pt -2.75 4.76 0.00", "Se -0.87 3.96 1.51", "Se -3.00 2.73 -1.51", "Pt 2.75 -4.76 0.00", "Pt 1.13 -1.96 0.00", "Se 3.00 -2.74 1.51", "Se 0.87 -3.96 -1.50", "Pt 2.64 1.52 -0.07", "Se 4.50 0.53 1.30", "Se 2.76 -0.65 -1.33", "Pt 0.94 4.83 0.03", "Se 2.71 3.63 1.30", "Se 0.82 2.71 -1.33", "Pt 4.65 -1.61 0.02", "Se 4.62 2.67 -1.36", "Se -4.62 -2.66 1.36", "Pt -4.66 1.61 -0.03", "Se -2.76 0.65 1.33", "Se -4.50 -0.54 -1.30", "Pt -0.94 -4.83 -0.02", "Pt -2.64 -1.52 0.07", "Se -0.82 -2.71 1.34", "Se -2.71 -3.63 -1.30"]}, "run_times": ["relaxation with r²SCAN+rVV10 in our DFT code (3 atoms): 9 s on 8 vCPUs (AMD EPYC).", "starting structures, relaxed by the learned potential PET-MAD-S 1.6 (46 atoms): 24 s on 4 vCPUs (AMD EPYC).", "r²SCAN+rVV10 relaxations in our DFT code, with searches for lower electronic states, 26 runs (46 to 47 atoms): 107 to 463 s each on 16 vCPUs (AMD EPYC, Intel Xeon).", "a search for resting places and paths, by the learned potential PET-MAD-S 1.6 (47 atoms): 1,012 s on 8 vCPUs (AMD EPYC).", "r²SCAN+rVV10 climbing elastic band in our DFT code, with a search for lower electronic states at its top, 5 runs (47 atoms): 814 to 1,487 s each on 16 vCPUs (AMD EPYC).", "single points in our DFT code, with searches for lower electronic states, by r²SCAN+rVV10, rev-vdW-DF2, RPBE, 4 runs (1 to 47 atoms): 358 to 1,540 s each on 16 vCPUs (AMD EPYC).", "HSE06+rVV10 single point in our DFT code, started from r²SCAN+rVV10's, with searches for lower electronic states, 4 runs (1 to 47 atoms): 23 to 56 s each on one H200.", "single points in our DFT code, with searches for lower electronic states, by r²SCAN+rVV10 (46 atoms): 398 s on 16 vCPUs (AMD EPYC).", "r²SCAN+rVV10 relaxation of the solid metal in our DFT code (1 atoms): 15 s on 8 vCPUs (AMD EPYC)."]}